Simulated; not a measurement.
{"formula": "MgSnF4", "space_group": "Cmc2_1", "property": "orbital make-up of the electronic states", "method": {"name": "r²SCAN, with Löwdin's projections of the states", "program": "our DFT code", "known_error": "In our tests on 61 crystals, our DFT code and VASP agreed within 0.05 eV on a centre and 1 point on a share nine times in ten, but another choice of orbitals often changes a share by 10 to 60% of itself, and typically moves a centre by 0.1 eV, or by 0.3 for an early metal's d and 0.7 for a metal's p."}, "notes": ["Our DFT code projects the states on free atoms' orbitals, made orthogonal by Löwdin's method, and our own script averages over energy, so counts and shares are approximate.", "A shell's centre is the mean energy of the middle 80% of its filled states, over all its element's atoms, and its marks are the means around their 10% and 90% points. Its count includes its share of the bonds, so a formally empty shell has one too.", "What a shell has below the lowest energy that is counted, as in the 2s bands of N, O and F, is left out, so its count can be short.", "Energies are from the valence-band top, and states are counted down to −12 eV, or −17 for Sn 5s. A shell may have gaps between its marks, so its centre is a mean and needn't be a level. Weight in a distant band can pull a mark far out, and the centre too.", "The shares of the highest filled and the lowest empty state are means over any states that are degenerate with them. Those within 0.3 eV can differ, since a flatter band nearby can outweigh that state.", "The rest of the states lies in shells that aren't named, such as most elements' outer s, or in no orbital, as between the atoms. Most metals' empty p shells aren't projected on, so their neighbours' counts and shares take in part of that weight.", "These states are calculated without spin–orbit coupling, which would split Sn 5p.", "The remaining notes are on the crystal's structure and ground state.", "The gap of a halide in r²SCAN is typically 25 to 35% too narrow, by our tests."], "caution": "The crystal's structure or ground state is in some doubt; see the notes after the results.", "values": {"filled_shells": {"Sn 5s": {"electrons_per_atom": 1.8, "centre_eV": -2.65, "lower_mark_eV": -6.9, "upper_mark_eV": -0.1}, "Sn 5p": {"electrons_per_atom": 0.8, "centre_eV": -3.22, "lower_mark_eV": -5.2, "upper_mark_eV": -0.1}, "F 2p": {"electrons_per_atom": 5.7, "centre_eV": -3.54, "lower_mark_eV": -5.3, "upper_mark_eV": -2.2}}, "shares_within_0.3_eV_of_the_valence_band_top_percent": {"Sn 5s": 51, "F 2p": 35, "Sn 5p": 13, "the rest": 1}, "shares_within_0.3_eV_of_the_conduction_band_bottom_percent": {"Sn 5p": 71, "F 2p": 9, "Sn 5s": 2, "the rest": 19}, "shares_of_the_highest_filled_state_percent": {"Sn 5s": 53, "F 2p": 32, "Sn 5p": 14, "the rest": 1}, "shares_of_the_lowest_empty_state_percent": {"Sn 5p": 70, "F 2p": 8, "Sn 5s": 1, "the rest": 21}}, "structure": {"cell": {"a": 4.115, "b": 14.284, "c": 5.696}, "sites": [["Mg", "4a", 0, 0.0886, 0], ["Sn", "4a", 0, 0.3443, 0.0614], ["F", "4a", 0, 0.0132, 0.2747], ["F", "4a", 0, 0.1759, 0.7204], ["F", "4a", 0, 0.2059, 0.1893], ["F", "4a", 0, 0.3949, 0.4348]], "relaxed_in": "r²SCAN", "starting_structure": "a calculated one from the Alexandria database"}, "ground_state": {"method": "r²SCAN", "program": "our DFT code", "energy_above_hull_meV_per_atom": 34, "magnetic_order": "none"}, "notes_on_the_results": {"notes": ["The remaining notes are on the crystal's structure and ground state.", "Another structure of this formula, one from Alexandria in space group P-1, lies 6 meV per atom below the crystal."]}, "run_times": {"this_property": ["Our DFT code, r²SCAN single point with density of states (12 atoms, 245 k-points, 1,960-point k-mesh for the density of states): 36 s on 16 vCPUs (AMD EPYC)."]}}